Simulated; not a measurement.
{"series": "Core levels after adsorption of the hydrides of Si, P, S and Cl on Mo(110), with half a layer of O in threefold hollows (2×1)", "what_changes": "the element", "about": "These values are gathered from the members' own records, and the series may have further members that aren't given here. A pair of members is compared in the methods that have both. The methods disagree on it if two put it in opposite orders, each by more than any stated margin, and it's otherwise too close to tell if one is within that margin. Signs are counted likewise. A percentage is null where the mean size is within the margin. Agreement between methods doesn't show that they're right.", "quantities": [{"quantity": "shift of the named atom's line from the free molecule's, in eV", "methods_and_checks": ["Plane-wave PAW DFT in VASP 6.6.1, as the difference of total energies with and without a core hole, corrected on a surface for the hole's periodic images. Each functional takes the same structure, which r²SCAN+rVV10 in our DFT code relaxed, mostly from a learned potential's proposal. Each element's binding energies are tied to one measured line, so the functionals' agreement on their size shows little, and it's their changes between members that test them. The runs have a frozen core, and on our test molecules r²SCAN's 2p shifts of Al, Si, P and S were on average 6 to 7% larger than all-electron PySCF's, by up to 0.6 eV, and some metals' were off by as large a share or more. A small shift whose initial- and final-state parts nearly cancel can be off by a larger one. A member with unlike atoms of an element gives the sort that its note names. Unless the quantity names an element, that atom can be of another element from one member to the next, as the one that binds comes first. Outside metals each face has its own zero, its vacuum level, so a change of binding energy between faces includes that of their potentials, and spectra wouldn't show it as it stands. Members can differ in their site and coverage, and their own records have the known errors."], "members": [{"member": "SiH4", "note": "2p3/2 of Si in SiH4, bonded to 4 H; counted from free SiH4's Si bonded to 4 H; its sort is unchecked against measurements", "r²SCAN": -1.57, "RPBE": -1.75, "PBEsol": -1.61}, {"member": "PH3", "note": "2p3/2 of P in PH3, bonded to 3 H, and to Mo of the surface; counted from free PH3's P bonded to 3 H; its sort is unchecked against measurements", "r²SCAN": -1.18, "RPBE": -1.38, "PBEsol": -1.18}, {"member": "H2S", "note": "2p3/2 of S in H2S, bonded to 2 H, and to Mo of the surface; counted from free H2S's S bonded to 2 H", "r²SCAN": -0.97, "RPBE": -1.2, "PBEsol": -1.01}], "agreement": {"margin": 0.1, "all methods": {"on_each_member's_sign": {"agree": 3, "disagree": 0}, "on_each_pair's_order": {"agree": 3, "disagree": 0}}, "RPBE against r²SCAN": {"on_each_member's_sign": {"agree": 3, "disagree": 0}, "on_each_pair's_order": {"agree": 3, "disagree": 0}, "mean_difference": -0.203, "mean_absolute_difference_as_percent_of_the_mean_size": 16.4, "mean_absolute_difference_in_changes_between_members_as_percent_of_their_mean_size": 8.3}, "PBEsol against r²SCAN": {"on_each_member's_sign": {"agree": 3, "disagree": 0}, "on_each_pair's_order": {"agree": 3, "disagree": 0}, "mean_difference": -0.0267, "mean_absolute_difference_as_percent_of_the_mean_size": 2.2, "mean_absolute_difference_in_changes_between_members_as_percent_of_their_mean_size": 6.7}}}, {"quantity": "shift from the substrate's own line, of a surface atom that the species has changed, in eV", "methods_and_checks": ["Plane-wave PAW DFT in VASP 6.6.1, as the difference of total energies with and without a core hole, corrected on a surface for the hole's periodic images. Each functional takes the same structure, which r²SCAN+rVV10 in our DFT code relaxed, mostly from a learned potential's proposal. Each element's binding energies are tied to one measured line, so the functionals' agreement on their size shows little, and it's their changes between members that test them. The runs have a frozen core, and on our test molecules r²SCAN's 2p shifts of Al, Si, P and S were on average 6 to 7% larger than all-electron PySCF's, by up to 0.6 eV, and some metals' were off by as large a share or more. A small shift whose initial- and final-state parts nearly cancel can be off by a larger one. A member with unlike atoms of an element gives the sort that its note names. Unless the quantity names an element, that atom can be of another element from one member to the next, as the one that binds comes first. Outside metals each face has its own zero, its vacuum level, so a change of binding energy between faces includes that of their potentials, and spectra wouldn't show it as it stands. Members can differ in their site and coverage, and their own records have the known errors."], "members": [{"member": "SiH4", "note": "3d5/2 of surface Mo bonded to H, O and 10 Mo; its sort is unchecked against measurements", "r²SCAN": 0.15, "RPBE": 0.11, "PBEsol": 0.11}, {"member": "PH3", "note": "3d5/2 of surface Mo bonded to O and 10 Mo, and to P of the species; its sort is unchecked against measurements", "r²SCAN": 0.02, "RPBE": 0.0, "PBEsol": -0.01}, {"member": "H2S", "note": "3d5/2 of surface Mo bonded to O and 10 Mo, and to S of the species", "r²SCAN": 0.17, "RPBE": 0.13, "PBEsol": 0.13}], "agreement": {"margin": 0.1, "all methods": {"on_each_member's_sign": {"agree": 2, "disagree": 0, "too_close_to_tell": 1}, "on_each_pair's_order": {"agree": 2, "disagree": 0, "too_close_to_tell": 1}}, "RPBE against r²SCAN": {"on_each_member's_sign": {"agree": 2, "disagree": 0, "too_close_to_tell": 1}, "on_each_pair's_order": {"agree": 2, "disagree": 0, "too_close_to_tell": 1}, "mean_difference": -0.0333, "mean_absolute_difference_as_percent_of_the_mean_size": 29.4, "mean_absolute_difference_in_changes_between_members_as_percent_of_their_mean_size": 13.3}, "PBEsol against r²SCAN": {"on_each_member's_sign": {"agree": 2, "disagree": 0, "too_close_to_tell": 1}, "on_each_pair's_order": {"agree": 2, "disagree": 0, "too_close_to_tell": 1}, "mean_difference": -0.0367, "mean_absolute_difference_as_percent_of_the_mean_size": 32.4, "mean_absolute_difference_in_changes_between_members_as_percent_of_their_mean_size": 6.7}}}]}